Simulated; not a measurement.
{"formula": "SrSn2Cl6·5H2O", "space_group": "C2/c", "property": "point defect", "of": {"defect": "O vacancy", "site_is_one_of": [["O", "4e", 0, 0.218, 0.25], ["O", "8f", 0.0757, 0.0911, 0.5627], ["O", "8f", 0.1822, 0.0737, 0.3152]]}, "method": {"name": "HSE06 supercell at one k-point, with the atoms held where r²SCAN+rVV10 left them after a search in PBEsol, and corrected for its size", "program": "VASP 6.6.1, with our DFT code for the band gap and the permittivities, and pydefect 0.10.1 for the correction", "known_error": "Seven anion vacancies' levels were 0.5 eV from measured ones on average."}, "notes": ["Charges from +2 to 0 were calculated, in a supercell of 96 atoms whose images lie 10.6 Å apart. There, at one mean-value k-point, away from Γ, VASP relaxed ten defect structures with PBEsol, and then, with r²SCAN+rVV10, the best at each charge that the defect held. A relaxation stops, often at its first step in the second functional, once it is predicted to gain under 4 meV more in the first or 8 meV in the second, and that gain is counted. One that runs out of steps may have up to 50 meV left. The size correction (after Kumagai and Oba) uses a static permittivity of 9.8 to 15.2 by axis.", "Only the nearest neighbours are listed, so longer bonds may be left out.", "The remaining notes are on the crystal's structure and ground state.", "The gap in r²SCAN+rVV10 is typically 20 to 30% too narrow, by our tests."], "caution": "Some of these results are doubtful; see the notes after them.", "structure": {"cell": {"a": 14.737, "b": 11.898, "c": 8.95, "beta": 115.77}, "sites": [["Sr", "4e", 0, 0.0076, 0.25], ["Sn", "8f", 0.1331, 0.3954, 0.9806], ["O", "4e", 0, 0.218, 0.25], ["O", "8f", 0.0757, 0.0911, 0.5627], ["O", "8f", 0.1822, 0.0737, 0.3152], ["H", "8f", 0.0573, 0.2673, 0.2741], ["H", "8f", 0.0567, 0.1702, 0.5439], ["H", "8f", 0.1489, 0.0936, 0.6241], ["H", "8f", 0.1861, 0.117, 0.2259], ["H", "8f", 0.2226, 0.1152, 0.4157], ["Cl", "8f", 0.0576, 0.3668, 0.5935], ["Cl", "8f", 0.1416, 0.1739, 0.9634], ["Cl", "8f", 0.1909, 0.3592, 0.3004]], "relaxed_in": "r²SCAN+rVV10", "starting_structure": "a calculated one from the Materials Project"}, "values": {"host_band_gap_eV": 4.82, "stable_charges": [2, 0], "further_charges_may_be_stable": true, "transition_levels": [{"charges": "+2/0", "above_valence_band_eV": 1.22, "below_conduction_band_eV": 3.6}]}, "ground_state": {"method": "r²SCAN+rVV10", "program": "our DFT code", "energy_above_hull_meV_per_atom": 2, "magnetic_order": "none"}, "notes_on_the_results": {"notes": ["VASP then ran HSE06 on four of the defect's structures and on the perfect cell, with the atoms held. Those are the states that were stable in r²SCAN or might become so, and the hybrid hasn't tested any other charge. The valence-band top is the perfect cell's highest level, moved by r²SCAN's step from its k-point to the true top, and the gap of 4.8 eV is HSE06's by our DFT code. These values leave out spin–orbit coupling, which narrows the ground state's gap by 0.09 eV.", "As the Fermi level rises through the gap, the defect's charge goes from +2 to 0. (+2/0) lies 1.22 eV above the valence-band top and 3.60 eV below the conduction-band bottom. It takes more than one electron at once (negative U), and there the charge +1 lies 0.62 eV higher. No negative state was found to be stable in the gap.", "Counting from the valence-band top, the study from r²SCAN+rVV10's energies, in the same gap, has (+2/0) at 1.13 eV.", "At a charge of +2, one Cl atom nearby moves 1.2 Å, and then has 3 H at 2.18 to 2.60 Å and 1 Sn at 2.47 Å, while one other Cl atom moves 0.7 Å. At a charge of 0, its 2 nearest H (at first 0.97 Å away) move about 0.55 Å inwards.", "It didn't settle on every site, so a lower one may have been missed. No run was made at a negative charge, since the search stops where PBEsol shows no level of the defect's own for more electrons, so such a state isn't ruled out.", "In the study in r²SCAN, the last hole at a charge of +2 is bound hardly more deeply, if at all, than one that traps itself in the perfect crystal, which gains 1.07 eV with its self-interaction avoided. So it may belong or pass to the host, and that charge may not be stable. HSE06 often makes so wide a gap too narrow, by a few tenths of an eV or, in the widest, by over 2 eV, so levels may lie further from one edge or both than is given, and one just inside the true gap may be missed."]}, "run_times": {"this_property": ["Our DFT code, r²SCAN single point, 2 runs (48 atoms): 11 s (18 k-points) and 36 s (75 k-points) on 16 vCPUs.", "Our DFT code, r²SCAN single point with band energies, 3 runs (48 atoms, 18 k-points): from 26 s (bands at 45 k-points) to 37 s (bands at 75 k-points) on 16 vCPUs (AMD EPYC), summing to 93 s.", "Our DFT code, HSE06 single point with band energies (48 atoms, 12 k-points, bands at 4 k-points): 3.1 min on 32 vCPUs (AMD EPYC).", "Our DFT code, r²SCAN single point with band energies (48 atoms, 36 k-points, bands at 4 k-points): 13 s on 16 vCPUs (AMD EPYC).", "Our DFT code, r²SCAN DFPT Γ-point phonons, permittivity and Born charges with their ground state (48 atoms, 18 k-points, further k-points of its own for the field's response): 2.3 min on 16 vCPUs (AMD EPYC).", "pydefect, finite-size charge corrections, 18 runs: 2 to 7 s each on 4 vCPUs, summing to 64 s.", "Its runs, timed or not, include those on the perfect crystal, and the semilocal search for the defect's structures."]}}